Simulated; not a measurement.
{"formula": "Li2MgHfSe4", "space_group": "P2/m", "property": "effective masses", "method": {"name": "r²SCAN without spin–orbit coupling or phonons, as the bare bands' conductivity masses, averaged over each edge's carriers at 300 K", "program": "The DFT code and BoltzTraP2 26.3.1", "known_error": "In our tests against HSE06 with spin–orbit coupling, r²SCAN's mean masses were 8% off for the electrons of 12 semiconductors and 13% off for the holes of nine, which were mostly too light."}, "notes": ["A carrier's mass is the harmonic mean over directions.", "The distance to the next band is the least at one k-point, among the states within 0.1 eV of the edge.", "The remaining notes are on the crystal's structure and ground state.", "The gap in r²SCAN is typically 20 to 30% too narrow, by our tests.", "With spin–orbit coupling a gap in r²SCAN is usually too narrow, so it needn't be nearer the real one than the gap without."], "structure": {"cell": {"a": 6.672, "b": 3.85, "c": 6.752, "beta": 108.84}, "sites": [["Li", "1a", 0, 0, 0], ["Li", "1e", 0.5, 0.5, 0], ["Mg", "1f", 0, 0.5, 0.5], ["Hf", "1g", 0.5, 0, 0.5], ["Se", "2m", 0.2508, 0, 0.7374], ["Se", "2n", 0.2601, 0.5, 0.2575]], "relaxed_in": "r²SCAN", "starting_structure": "a calculated one from the Alexandria database"}, "values": {"electron_mass_mₑ": 0.49, "electron_masses_by_direction_mₑ": {"along b": 0.21, "along [101]": 0.71, "along [10−1]": 17}, "electron_density_of_states_mass_mₑ": 1.1, "effective_density_of_conduction_states_at_300_K_per_cm3": 2.9e+19, "conduction_bottom_at": "Γ", "distance_to_the_next_conduction_band_eV": 1.55, "hole_mass_mₑ": 0.79, "hole_masses_by_direction_mₑ": {"along b": 0.47, "at 2° from a": 0.76, "at 2° from the normal to the ab plane": 2.7}, "hole_density_of_states_mass_mₑ": 1.7, "effective_density_of_valence_states_at_300_K_per_cm3": 5.4e+19, "valence_top_at": "Γ", "distance_to_the_next_valence_band_eV": 0.0}, "ground_state": {"method": "r²SCAN", "program": "dft", "energy_above_hull_meV_per_atom": 17, "magnetic_order": "none"}, "run_times": {"this_property": ["r²SCAN single point with band energies (8 atoms, 54 k-points, bands at 100 k-points): 15 s on 4 vCPUs (Intel Xeon).", "r²SCAN single point with band energies, 4 runs (8 atoms, 54 k-points): from 5 s (bands at 294 k-points) to 10 s (bands at 320 k-points) on 16 vCPUs, summing to 25 s.", "BoltzTraP2, band interpolation and Boltzmann transport (8 atoms, 4 bands, 619 irreducible k-points): 6 s on 4 vCPUs (Intel Xeon).", "Together these used 8.1 vCPU-minutes."]}}